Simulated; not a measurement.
{"formula": "Lu5Tl3", "space_group": "P6_3/mcm", "property": "optical response and colour of a metal", "method": {"name": "r²SCAN", "program": "dft", "known_error": "In our tests on 21 metals, its reflectance near 633 nm missed the measured one by 4 percentage points in the median, but by 19 to 28 in copper, TiN and AuAl₂, and in an earlier test by 38 in VN."}, "notes": ["The spectrum is that of independent particles, without local fields or spin–orbit coupling. The free electrons' damping isn't calculated, but taken as 0.1 eV. The transitions between bands are smeared by 0.1 eV, and their lifetimes, which would smooth peaks and dips, are left out.", "A reflectance is a flat surface's at normal incidence, and the colour is that of its mirror reflection in daylight. They and ε are means over polarisations. The film is free-standing and has that mean ε, and the sunlight is AM1.5G. The sphere is far smaller than the wavelength, and a value for a range is a mean over photon energy. The dip is the lowest clear local minimum from 390 to 750 nm, and its place is only rough.", "The lowest plasmon is taken as the first energy at which ε₁ rises through zero with an ε₂ under 2, or under 5 if that zero is sharp. The strongest peak of energy loss can lie far higher. Over 8 eV ε₁ often grazes zero, so the plasmon can be many eV wide, and another zero could have counted. Its energy hasn't been tested against measurement."], "caution": "The crystal's structure or ground state is in some doubt; see the notes after the results.", "values": {"unscreened_plasma_energy_of_free_electrons_eV": 1.95, "polarisation_of_plasmon_and_onset": "none, as they are those of the mean ε", "lowest_plasmon_eV": 13.15, "interband_onset_eV": null, "reflectance_percent": {"450 nm": 46, "550 nm": 57, "633 nm": 52, "650 nm": 52}, "permittivity_at_633_nm": {"ε1": 0.16, "ε2": 19}, "dip_in_reflectance": {"wavelength_nm": 620, "reflectance_percent": 52}, "interband_ε2": {"0.5 eV": 46, "0.75 eV": 37, "1 eV": 28, "1.25 eV": 26, "1.5 eV": 25, "2 eV": 18, "3 eV": 9.4, "5 eV": 10}, "colour_CIELAB": {"L*": 79, "a*": -6, "b*": 8, "C*": 10}, "sunlight_absorbed_by_an_opaque_piece_percent": 46, "daylight_through_a_10_nm_film_percent": 26, "width_of_hyperbolic_range_eV": 0.0, "absorption_of_a_small_sphere_in_water_um2_per_um3": {"400 to 700 nm": 20, "700 to 1350 nm": 5.4}, "mean_interband_ε2_from_800_to_2500_nm": 31}, "structure": {"cell": {"a": 8.776, "c": 6.439}, "sites": [["Lu", "4d", "1/3", "2/3", 0], ["Lu", "6g", 0.2359, 0, 0.25], ["Tl", "6g", 0.599, 0, 0.25]], "relaxed_in": "r²SCAN", "starting_structure": "a calculated one from the Materials Project"}, "ground_state": {"method": "r²SCAN", "program": "dft", "energy_above_hull_meV_per_atom": 0, "magnetic_order": "none"}, "notes_on_the_results": {"notes": ["The free electrons' plasma energy is 1.95 eV (1.9 across c and 2.0 along c). The mean ε₁ first rises through zero at 0.40 eV, but with an ε₂ of 54 that is too damped to count as a plasmon. The lowest zero that is sharp, or has little loss, is the plasmon at 13.15 eV.", "Up to 8 eV, the mean ε₂ of the transitions between bands has a local peak of 11 at 5.1 eV. It is already over 1 at 0.3 eV, the lowest energy that is looked at, so no onset is given. A clear window, in which it stays under 1 just above the plasmon, is looked for only where the plasmon lies under 5 eV.", "At 633 nm, by axis, ε is 1.7 + 16i across c and −3.0 + 24i along c. Depending on the polarisation, it reflects 48% across c and 59% along c, a contrast of 11 points.", "The absorption of a small sphere of it in water has no strong, clear peak between 0.5 and 5 eV, but rises to 42 μm² per μm³ by 5 eV. The sphere's plasmon needs ε₁ near −3.5 and a small ε₂.", "From 1.85 eV to 2.19 eV, ε₁ is negative for one polarisation and positive for another, and that is the widest of several such stretches. But to count as hyperbolic it has to be larger in size than ε₂ in both, and no such range is 0.05 eV wide. Within that stretch it comes nearest at 2.08 eV, where ε is 3.2 + 17i across c and −5.0 + 20i along c.", "The remaining notes are on the crystal's structure and ground state.", "Learned potentials relaxed some other structures of this formula and put them higher, and DFT didn't calculate them, so one may still be lower."]}, "run_times": {"this_property": ["r²SCAN single point with independent-particle optics (16 atoms, 175 k-points, 333 bands, k·p interpolation between the k-points): 3.5 min on 4 vCPUs (AMD EPYC)."]}}